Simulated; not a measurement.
{"material": "AlAs₀.₈₁₂₅Sb₀.₁₈₇₅/Cd₀.₁₈₇₅Mg₀.₈₁₂₅S₀.₉₃₇₅Te₀.₀₆₂₅ on Ge(110)", "family": "junctions between semiconductors of different families", "design": {"substrate": "Ge", "face": "110", "first": "AlAs0.8125Sb0.1875", "second": "Cd0.1875Mg0.8125S0.9375Te0.0625"}, "junction": "AlAs₀.₈₁₂₅Sb₀.₁₈₇₅/Cd₀.₁₈₇₅Mg₀.₈₁₂₅S₀.₉₃₇₅Te₀.₀₆₂₅ on Ge(110)", "substrate": "Ge", "face": "110", "method": "VASP. Each layer is strained to the substrate's lattice and relaxed in r²SCAN+rVV10. Its band edges are HSE06's, plus the shift that spin–orbit coupling gives the valence edge in r²SCAN. A superlattice of the two, relaxed in r²SCAN, lines them up. An alloy's conduction edge is the centre of its lowest unfolded valley. Its valence edge comes from the centre of its cell's three top levels, split again by the standard three-band formula, with its parents' calculated splitting under this strain and the cell's own strength of spin–orbit coupling.", "check_against_measurements": {"summary": "Against 14 measured junctions between families, the barrier for holes missed by 0.38 eV on average and by up to 0.75. Ten have germanium or its tin alloy as one side, six of them from one laboratory, and all ten steps came out too large in size. Only two join a III–V to a II–VI, and both came out about 0.2 eV too small. The other two, with silicon and copper chloride, came out 0.6 eV too small, and silicon-rich layers were left out of these rules after that was seen. Ten were measured on (001), where the offset depends on the interface's make-up, and all were calculated on (110). Barriers for electrons missed by 0.34 on average, their changes were no better than predicting none, and the gaps weren't scored.", "properties": {"barrier for holes": {"bar": "missed, with values 0.38 eV off on average against a bar of 0.34, though its error in a change is 0.17 where predicting no change has 0.49", "least_change_taken_as_resolved": "0.65 eV"}}, "failed": {"barrier for electrons": "an error in a change of 0.34 eV, against a bar of 0.17 and 0.33 for predicting no change"}}, "limits": "The atoms are at rest and the interfaces abrupt. Each layer is taken as coherent and uniform, whether or not it could be grown so. This method's gaps are mostly too small, by up to about 0.3 eV in cubic III–V compounds, 0.5 in cubic II–VI ones and 0.9 in ZnO, so it can close a narrow gap that is really open. Real interfaces between families mix and dope each other, which is left out. Against the centre of the top levels in cells of 256 atoms, in r²SCAN without spin–orbit coupling, an alloy's valence edge was mostly within 0.04 eV, but up to 0.12 too low in alloys of very unlike anions, whose highest, partly localised level lay up to 0.18 above it. The small cell also mixes the valleys, so the conduction edge can lie 0.3 eV above the cell's lowest level, and is then uncertain by about 0.1.", "definition": "A barrier is the step in energy that a carrier meets in passing from the first layer into the second, as the mean of the superlattice's two interfaces. For electrons it is the second layer's conduction edge less the first's, and for holes the first layer's valence edge less the second's.", "barriers_eV": {"HSE06": {"electrons": 0.014, "holes": 1.798}, "HSE06 with spin–orbit coupling": {"electrons": 0.014, "holes": 1.776}}, "alignment_as_calculated": "of type I, with both carriers in the first layer, though its smaller barrier is near enough to zero for the method's error to change the type", "first_layer": {"material": "AlAs0.8125Sb0.1875", "cell": "one special quasirandom structure of 32 atoms", "unstrained_a_by_Vegards_law_A": 5.759, "mean_strain_in_plane_percent": -1.89, "strain_along_growth_axis_percent": 1.28, "mean_tensile_stress_in_plane_GPa": -2.9, "mean_bond_lengths_A": {"Al–As": 2.447, "Al–Sb": 2.595}, "band_gap_eV": {"HSE06": 1.495, "HSE06 with spin–orbit coupling": 1.399}, "HSE06_valleys_above_conduction_edge_eV": {"X": [0.21, 0.21, 0.0], "Δ": [0.33, 0.33, 0.16], "L": [1.12, 1.12, 0.8, 0.8], "Γ": [1.02]}, "splitting_of_top_two_valence_bands_from_its_parents_under_this_strain_eV": 0.137, "small_cells_own_highest_level_above_the_valence_edge_eV": 0.148, "structure_before_relaxing": {"cell_A": [[7.99, 0.0, 0.0], [0.0, 11.3, 0.0], [0.0, 0.0, 8.238]], "symbols": ["Al", "As", "Al", "As", "Al", "As", "Al", "As", "Al", "As", "Al", "As", "Al", "As", "Al", "Sb", "Al", "As", "Al", "As", "Al", "As", "Al", "Sb", "Al", "As", "Al", "As", "Al", "As", "Al", "Sb"], "positions_A": [[0.0, 0.0, 1.03], [0.0, 1.412, 3.089], [1.998, 2.825, 3.089], [1.998, 4.238, 1.03], [0.0, 0.0, 5.149], [0.0, 1.412, 7.209], [1.998, 2.825, 7.209], [1.998, 4.238, 5.149], [0.0, 5.65, 1.03], [0.0, 7.062, 3.089], [1.998, 8.475, 3.089], [1.998, 9.888, 1.03], [0.0, 5.65, 5.149], [0.0, 7.062, 7.209], [1.998, 8.475, 7.209], [1.998, 9.888, 5.149], [3.995, 0.0, 1.03], [3.995, 1.412, 3.089], [5.993, 2.825, 3.089], [5.993, 4.238, 1.03], [3.995, 0.0, 5.149], [3.995, 1.412, 7.209], [5.993, 2.825, 7.209], [5.993, 4.238, 5.149], [3.995, 5.65, 1.03], [3.995, 7.062, 3.089], [5.993, 8.475, 3.089], [5.993, 9.888, 1.03], [3.995, 5.65, 5.149], [3.995, 7.062, 7.209], [5.993, 8.475, 7.209], [5.993, 9.888, 5.149]]}, "structure_after_relaxing": {"cell_A": [[7.99, 0.0, 0.0], [0.0, 11.3, 0.0], [0.0, 0.0, 8.249]], "symbols": ["Al", "As", "Al", "As", "Al", "As", "Al", "As", "Al", "As", "Al", "As", "Al", "As", "Al", "Sb", "Al", "As", "Al", "As", "Al", "As", "Al", "Sb", "Al", "As", "Al", "As", "Al", "As", "Al", "Sb"], "positions_A": [[0.014, -0.014, 1.031], [0.021, 1.428, 3.034], [1.998, 2.868, 3.071], [1.998, 4.223, 1.031], [-0.001, 0.192, 5.156], [0.021, 1.428, 7.277], [1.998, 2.868, 7.24], [1.998, 4.22, 5.156], [0.007, 5.614, 1.031], [0.015, 7.017, 3.043], [1.998, 8.428, 2.975], [1.998, 9.88, 1.031], [0.095, 5.739, 5.156], [0.015, 7.017, 7.268], [1.998, 8.428, 7.336], [1.998, 9.866, 5.156], [3.981, -0.014, 1.031], [3.974, 1.428, 3.034], [5.993, 2.784, 2.976], [5.993, 4.234, 1.031], [3.996, 0.192, 5.156], [3.974, 1.428, 7.277], [5.993, 2.784, 7.335], [5.993, 4.217, 5.156], [3.988, 5.614, 1.031], [3.98, 7.017, 3.043], [5.993, 8.407, 2.99], [5.993, 9.878, 1.031], [3.9, 5.739, 5.156], [3.98, 7.017, 7.268], [5.993, 8.407, 7.321], [5.993, 9.865, 5.156]]}}, "second_layer": {"material": "Cd0.1875Mg0.8125S0.9375Te0.0625", "cell": "one special quasirandom structure of 32 atoms", "unstrained_a_by_Vegards_law_A": 5.736, "mean_strain_in_plane_percent": -1.5, "strain_along_growth_axis_percent": 1.35, "mean_tensile_stress_in_plane_GPa": -1.3, "mean_bond_lengths_A": {"Cd–S": 2.53, "Cd–Te": 2.725, "Mg–S": 2.442, "Mg–Te": 2.685}, "band_gap_eV": {"HSE06": 3.307, "HSE06 with spin–orbit coupling": 3.19}, "HSE06_valleys_above_conduction_edge_eV": {"Γ": [0.0], "X": [0.76, 0.77, 0.7], "Δ": [0.94, 0.94, 0.89], "L": [1.77, 1.75, 1.67, 1.66]}, "splitting_of_top_two_valence_bands_from_its_parents_under_this_strain_eV": 0.099, "small_cells_own_highest_level_above_the_valence_edge_eV": 0.04, "structure_before_relaxing": {"cell_A": [[7.99, 0.0, 0.0], [0.0, 11.3, 0.0], [0.0, 0.0, 8.186]], "symbols": ["Cd", "S", "Mg", "S", "Mg", "Te", "Mg", "S", "Mg", "S", "Mg", "S", "Mg", "S", "Mg", "S", "Mg", "S", "Cd", "S", "Mg", "S", "Mg", "S", "Mg", "S", "Cd", "S", "Mg", "S", "Mg", "S"], "positions_A": [[0.0, 0.0, 1.023], [0.0, 1.412, 3.07], [1.998, 2.825, 3.07], [1.998, 4.238, 1.023], [0.0, 0.0, 5.116], [0.0, 1.412, 7.163], [1.998, 2.825, 7.163], [1.998, 4.238, 5.116], [0.0, 5.65, 1.023], [0.0, 7.062, 3.07], [1.998, 8.475, 3.07], [1.998, 9.888, 1.023], [0.0, 5.65, 5.116], [0.0, 7.062, 7.163], [1.998, 8.475, 7.163], [1.998, 9.888, 5.116], [3.995, 0.0, 1.023], [3.995, 1.412, 3.07], [5.993, 2.825, 3.07], [5.993, 4.238, 1.023], [3.995, 0.0, 5.116], [3.995, 1.412, 7.163], [5.993, 2.825, 7.163], [5.993, 4.238, 5.116], [3.995, 5.65, 1.023], [3.995, 7.062, 3.07], [5.993, 8.475, 3.07], [5.993, 9.888, 1.023], [3.995, 5.65, 5.116], [3.995, 7.062, 7.163], [5.993, 8.475, 7.163], [5.993, 9.888, 5.116]]}, "structure_after_relaxing": {"cell_A": [[7.99, 0.0, 0.0], [0.0, 11.3, 0.0], [0.0, 0.0, 8.222]], "symbols": ["Cd", "S", "Mg", "S", "Mg", "Te", "Mg", "S", "Mg", "S", "Mg", "S", "Mg", "S", "Mg", "S", "Mg", "S", "Cd", "S", "Mg", "S", "Mg", "S", "Mg", "S", "Cd", "S", "Mg", "S", "Mg", "S"], "positions_A": [[0.033, -0.107, 1.124], [0.047, 1.4, 3.145], [2.001, 2.855, 3.085], [2.028, 4.269, 1.063], [0.002, -0.191, 4.969], [0.003, 1.449, 7.109], [2.17, 3.02, 7.194], [2.043, 4.275, 5.105], [0.02, 5.671, 1.021], [0.052, 6.993, 3.085], [2.001, 8.446, 3.084], [2.109, 9.758, 1.039], [0.038, 5.672, 5.149], [0.007, 7.042, 7.196], [1.999, 8.451, 7.193], [2.034, 9.791, 5.124], [3.994, 0.026, 1.026], [3.926, 1.347, 3.091], [5.964, 2.859, 3.099], [5.971, 4.33, 1.017], [3.965, 0.02, 5.157], [3.992, 1.415, 7.202], [5.82, 3.018, 7.195], [5.977, 4.349, 5.165], [3.987, 5.724, 1.032], [3.918, 6.987, 3.086], [5.962, 8.435, 3.095], [5.91, 9.82, 0.988], [3.992, 5.729, 5.137], [3.991, 7.042, 7.193], [5.992, 8.447, 7.194], [5.935, 9.856, 5.187]]}}, "superlattice_before_relaxing": {"cell_A": [[7.99, 0.0, 0.0], [0.0, 11.3, 0.0], [0.0, 0.0, 32.941]], "symbols": ["Al", "As", "Al", "As", "Al", "As", "Al", "As", "Al", "As", "Al", "As", "Al", "As", "Al", "Sb", "Al", "As", "Al", "As", "Al", "As", "Al", "Sb", "Al", "As", "Al", "As", "Al", "As", "Al", "Sb", "Al", "As", "Al", "As", "Al", "As", "Al", "As", "Al", "As", "Al", "As", "Al", "As", "Al", "Sb", "Al", "As", "Al", "As", "Al", "As", "Al", "Sb", "Al", "As", "Al", "As", "Al", "As", "Al", "Sb", "Cd", "S", "Mg", "S", "Mg", "Te", "Mg", "S", "Mg", "S", "Mg", "S", "Mg", "S", "Mg", "S", "Mg", "S", "Cd", "S", "Mg", "S", "Mg", "S", "Mg", "S", "Cd", "S", "Mg", "S", "Mg", "S", "Cd", "S", "Mg", "S", "Mg", "Te", "Mg", "S", "Mg", "S", "Mg", "S", "Mg", "S", "Mg", "S", "Mg", "S", "Cd", "S", "Mg", "S", "Mg", "S", "Mg", "S", "Cd", "S", "Mg", "S", "Mg", "S"], "positions_A": [[0.014, 11.286, 1.031], [0.021, 1.428, 3.034], [1.998, 2.868, 3.071], [1.998, 4.223, 1.031], [7.99, 0.192, 5.156], [0.021, 1.428, 7.277], [1.998, 2.868, 7.24], [1.998, 4.22, 5.156], [0.007, 5.614, 1.031], [0.015, 7.017, 3.043], [1.998, 8.428, 2.975], [1.998, 9.88, 1.031], [0.095, 5.739, 5.156], [0.015, 7.017, 7.268], [1.998, 8.428, 7.336], [1.998, 9.866, 5.156], [3.981, 11.286, 1.031], [3.974, 1.428, 3.034], [5.993, 2.784, 2.976], [5.993, 4.234, 1.031], [3.996, 0.192, 5.156], [3.974, 1.428, 7.277], [5.993, 2.784, 7.335], [5.993, 4.217, 5.156], [3.988, 5.614, 1.031], [3.98, 7.017, 3.043], [5.993, 8.407, 2.99], [5.993, 9.878, 1.031], [3.9, 5.739, 5.156], [3.98, 7.017, 7.268], [5.993, 8.407, 7.321], [5.993, 9.865, 5.156], [0.014, 11.286, 9.28], [0.021, 1.428, 11.283], [1.998, 2.868, 11.32], [1.998, 4.223, 9.28], [7.99, 0.192, 13.404], [0.021, 1.428, 15.526], [1.998, 2.868, 15.489], [1.998, 4.22, 13.404], [0.007, 5.614, 9.28], [0.015, 7.017, 11.292], [1.998, 8.428, 11.224], [1.998, 9.88, 9.28], [0.095, 5.739, 13.404], [0.015, 7.017, 15.517], [1.998, 8.428, 15.585], [1.998, 9.866, 13.404], [3.981, 11.286, 9.28], [3.974, 1.428, 11.283], [5.993, 2.784, 11.225], [5.993, 4.234, 9.28], [3.996, 0.192, 13.404], [3.974, 1.428, 15.526], [5.993, 2.784, 15.584], [5.993, 4.217, 13.404], [3.988, 5.614, 9.28], [3.98, 7.017, 11.292], [5.993, 8.407, 11.239], [5.993, 9.878, 9.28], [3.9, 5.739, 13.404], [3.98, 7.017, 15.517], [5.993, 8.407, 15.57], [5.993, 9.865, 13.404], [0.033, 11.193, 17.622], [0.047, 1.4, 19.643], [2.001, 2.855, 19.583], [2.028, 4.269, 17.56], [0.002, 11.109, 21.466], [0.003, 1.449, 23.607], [2.17, 3.02, 23.692], [2.043, 4.275, 21.603], [0.02, 5.671, 17.518], [0.052, 6.993, 19.582], [2.001, 8.446, 19.581], [2.109, 9.758, 17.537], [0.038, 5.672, 21.646], [0.007, 7.042, 23.694], [1.999, 8.451, 23.69], [2.034, 9.791, 21.622], [3.994, 0.026, 17.523], [3.926, 1.347, 19.589], [5.964, 2.859, 19.597], [5.971, 4.33, 17.514], [3.965, 0.02, 21.655], [3.992, 1.415, 23.7], [5.82, 3.018, 23.693], [5.977, 4.349, 21.662], [3.987, 5.724, 17.529], [3.918, 6.987, 19.584], [5.962, 8.435, 19.593], [5.91, 9.82, 17.486], [3.992, 5.729, 21.634], [3.991, 7.042, 23.691], [5.992, 8.447, 23.691], [5.935, 9.856, 21.685], [0.033, 11.193, 25.844], [0.047, 1.4, 27.864], [2.001, 2.855, 27.804], [2.028, 4.269, 25.782], [0.002, 11.109, 29.688], [0.003, 1.449, 31.828], [2.17, 3.02, 31.913], [2.043, 4.275, 29.824], [0.02, 5.671, 25.74], [0.052, 6.993, 27.804], [2.001, 8.446, 27.803], [2.109, 9.758, 25.759], [0.038, 5.672, 29.868], [0.007, 7.042, 31.916], [1.999, 8.451, 31.912], [2.034, 9.791, 29.843], [3.994, 0.026, 25.745], [3.926, 1.347, 27.81], [5.964, 2.859, 27.819], [5.971, 4.33, 25.736], [3.965, 0.02, 29.876], [3.992, 1.415, 31.922], [5.82, 3.018, 31.915], [5.977, 4.349, 29.884], [3.987, 5.724, 25.751], [3.918, 6.987, 27.805], [5.962, 8.435, 27.815], [5.91, 9.82, 25.708], [3.992, 5.729, 29.856], [3.991, 7.042, 31.913], [5.992, 8.447, 31.913], [5.935, 9.856, 29.907]]}, "superlattice_after_relaxing": {"cell_A": [[7.99, 0.0, 0.0], [0.0, 11.3, 0.0], [0.0, 0.0, 32.941]], "symbols": ["Al", "As", "Al", "As", "Al", "As", "Al", "As", "Al", "As", "Al", "As", "Al", "As", "Al", "Sb", "Al", "As", "Al", "As", "Al", "As", "Al", "Sb", "Al", "As", "Al", "As", "Al", "As", "Al", "Sb", "Al", "As", "Al", "As", "Al", "As", "Al", "As", "Al", "As", "Al", "As", "Al", "As", "Al", "Sb", "Al", "As", "Al", "As", "Al", "As", "Al", "Sb", "Al", "As", "Al", "As", "Al", "As", "Al", "Sb", "Cd", "S", "Mg", "S", "Mg", "Te", "Mg", "S", "Mg", "S", "Mg", "S", "Mg", "S", "Mg", "S", "Mg", "S", "Cd", "S", "Mg", "S", "Mg", "S", "Mg", "S", "Cd", "S", "Mg", "S", "Mg", "S", "Cd", "S", "Mg", "S", "Mg", "Te", "Mg", "S", "Mg", "S", "Mg", "S", "Mg", "S", "Mg", "S", "Mg", "S", "Cd", "S", "Mg", "S", "Mg", "S", "Mg", "S", "Cd", "S", "Mg", "S", "Mg", "S"], "positions_A": [[0.01, 11.282, 1.241], [0.022, 1.619, 3.061], [2.003, 3.067, 3.067], [2.011, 4.395, 1.027], [7.988, 0.379, 5.174], [0.021, 1.609, 7.286], [2.0, 3.042, 7.252], [1.994, 4.387, 5.169], [0.003, 5.743, 1.024], [0.016, 7.192, 3.01], [2.01, 8.6, 2.97], [2.019, 9.968, 0.984], [0.094, 5.91, 5.131], [0.016, 7.191, 7.25], [1.999, 8.605, 7.34], [1.994, 10.045, 5.154], [3.985, 11.384, 1.06], [3.974, 1.612, 2.993], [5.99, 2.981, 2.932], [5.975, 4.405, 0.969], [3.998, 0.37, 5.126], [3.975, 1.6, 7.259], [5.992, 2.962, 7.34], [5.997, 4.376, 5.145], [3.989, 5.774, 1.074], [3.979, 7.186, 3.064], [5.981, 8.57, 3.012], [5.97, 9.973, 1.038], [3.901, 5.894, 5.16], [3.981, 7.192, 7.259], [5.994, 8.583, 7.333], [5.997, 10.043, 5.169], [0.016, 11.455, 9.265], [0.023, 1.602, 11.25], [2.002, 3.038, 11.328], [2.0, 4.4, 9.291], [7.989, 0.356, 13.345], [0.017, 1.659, 15.395], [2.029, 3.001, 15.452], [2.005, 4.407, 13.408], [0.01, 5.795, 9.27], [0.017, 7.198, 11.284], [1.998, 8.615, 11.26], [1.999, 10.049, 9.296], [0.1, 5.927, 13.398], [0.024, 7.123, 15.532], [2.01, 8.5, 15.607], [2.004, 10.038, 13.473], [3.982, 11.46, 9.265], [3.977, 1.595, 11.273], [5.993, 2.958, 11.24], [5.993, 4.412, 9.291], [4.0, 0.376, 13.4], [3.969, 1.557, 15.534], [5.958, 2.921, 15.576], [5.991, 4.405, 13.425], [3.988, 5.796, 9.271], [3.981, 7.207, 11.271], [5.995, 8.59, 11.263], [5.994, 10.05, 9.294], [3.901, 5.93, 13.369], [3.978, 7.106, 15.505], [5.988, 8.463, 15.556], [5.99, 10.032, 13.453], [0.04, 11.283, 17.324], [0.067, 1.199, 19.587], [2.01, 2.653, 19.59], [1.994, 4.062, 17.528], [0.015, 10.932, 21.426], [0.002, 1.258, 23.588], [2.168, 2.835, 23.681], [2.03, 4.095, 21.593], [0.021, 5.527, 17.542], [0.061, 6.806, 19.629], [2.01, 8.254, 19.584], [2.045, 9.684, 17.585], [0.022, 5.49, 21.688], [0.008, 6.877, 23.713], [2.0, 8.291, 23.682], [2.041, 9.609, 21.613], [3.976, -0.1, 17.522], [3.93, 1.155, 19.639], [5.984, 2.634, 19.651], [5.998, 4.118, 17.551], [3.973, -0.174, 21.69], [3.987, 1.233, 23.719], [5.818, 2.825, 23.698], [5.961, 4.172, 21.679], [3.977, 5.507, 17.506], [3.931, 6.795, 19.567], [5.98, 8.26, 19.554], [5.959, 9.743, 17.479], [3.973, 5.551, 21.636], [3.984, 6.867, 23.695], [5.988, 8.274, 23.679], [5.947, 9.673, 21.664], [0.026, 11.034, 25.859], [0.062, 1.248, 27.885], [2.022, 2.702, 27.803], [2.021, 4.089, 25.767], [0.01, 10.974, 29.726], [-0.005, 1.289, 31.905], [2.165, 2.883, 31.912], [2.033, 4.115, 29.815], [0.021, 5.5, 25.75], [0.062, 6.809, 27.825], [2.013, 8.262, 27.784], [2.1, 9.586, 25.752], [0.021, 5.497, 29.904], [0.001, 6.935, 31.941], [1.988, 8.394, 31.905], [2.03, 9.634, 29.79], [3.978, -0.151, 25.759], [3.929, 1.175, 27.829], [5.967, 2.693, 27.793], [5.968, 4.165, 25.716], [3.968, -0.17, 29.892], [3.991, 1.249, 31.948], [5.816, 2.881, 31.879], [5.959, 4.194, 29.848], [3.972, 5.544, 25.762], [3.921, 6.797, 27.832], [5.968, 8.252, 27.792], [5.902, 9.652, 25.693], [3.972, 5.566, 29.913], [3.989, 6.954, 31.979], [5.997, 8.399, 31.946], [5.949, 9.698, 29.87]]}, "run_times": ["r²SCAN+rVV10 relaxation of a strained layer in VASP, 2 runs (32 atoms): 1,161 to 4,824 s each on 16 vCPUs (AMD EPYC).", "r²SCAN and HSE06 levels of a strained layer in VASP, 2 runs (32 atoms): 712 to 1,602 s each on 16 vCPUs (AMD EPYC).", "r²SCAN levels of a strained layer, without and with spin–orbit coupling, in VASP, 2 runs (32 atoms): 262 to 396 s each on 16 vCPUs (AMD EPYC, Intel Xeon).", "r²SCAN relaxation of the superlattice in VASP (128 atoms): 4,016 s on 60 vCPUs (AMD EPYC)."]}